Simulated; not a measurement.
{"material": "amorphous SiO₂/largely crystalline HfO₂ with an oxide layer of 75% Pb and 25% Sm", "family": "dipole layers between amorphous silica and largely crystalline hafnia", "design": {"dopant": "Pb", "codopant": "Sm", "share": 25}, "added_cations_1e14_per_cm2": {"Pb": 5.44, "Sm": 1.81}, "method": "Learned potentials made this structure. NEP89 quenched the two films, and PET-MAD relaxed them, and then, with every mass set to 25 u, melted the middle of the stack at 5000 K, held it at 3200 K for 4.5 ps, cooled it to 1400 K in 9 ps and then to 100 K, and relaxed it. r²SCAN in our DFT code at 500 eV (PAW, Γ point, dipole correction) then relaxed it for up to 12 steps, towards 0.12 eV/Å. Atoms tagged 0 stayed where the potentials put them, and those tagged 2 moved as one body. The undoped stacks' and crystalline oxides' values were calculated beforehand in our DFT code, with the same PAW files. A threshold shift is the vacuum step of a blank, which is the same stack with a layer of HfO₂, less this stack's. The learned potential is poor for open 4f shells, so it melted Y in place of Sm, and only the DFT relaxation tells the two apart. There Sm is trivalent, with its 4f electrons held in the core, so their levels are left out of the gap.", "check_against_measurements": "This method missed its check: for six elements, differences between mean shifts were 0.32 V off, where 0.25 was allowed and predicting no change gives 0.44. That supports a large change's direction, and not its size. The other quantities are unchecked. No measured shift was compared for Pb. No measured shift was compared for Sm.", "limits": "There is no silicon channel, gate metal or fixed charge, and the layer was put at the interface by hand. The potentials have no explicit long-range electrostatics. PET-MAD's energies favour large dipoles more than r²SCAN's do, so it probably exaggerates differences between layers. The slab's free faces can set its gap. The melt's height is fixed by an assumed volume for each oxide, which the added thickness mostly repeats.", "note": "This is one small glass. Its step scatters from glass to glass by 0.6 to 1.2 V, depending on the layer, so only the mean of many is a prediction. A state's shares are as our DFT code divides it among the atoms, and another division would give other shares.", "caution": "Some of these results are doubtful; see the notes after them.", "zero_of_the_shifts": "The blank only adds HfO₂ to HfO₂, which should shift nothing, yet its vacuum step lies 0.26 ± 0.05 V from that of the stack with no layer, for an unknown cause. So the zero of these shifts is unsure by about that much, and those from the blank were mostly more negative than the measured ones.", "threshold_shift_of_all_cells_V": {"mean": -0.701, "standard_error": 0.072, "cells": 126, "mean_from_the_stack_with_no_layer": -0.436}, "r2SCAN": {"vacuum_step_hafnia_less_silica_eV": -0.73, "slab_gap_eV": 3.827, "highest_filled_state_shares": {"Si": 0.0, "O": 0.82, "Hf": 0.03, "Pb": 0.14, "Sm": 0.01}, "lowest_empty_state_shares": {"Si": 0.02, "O": 0.42, "Hf": 0.03, "Pb": 0.49, "Sm": 0.03}, "threshold_shift_V": 0.109, "largest_force_left_eV_per_angstrom": 0.106, "dopants": {"Pb": {"effective_coordination_number": 3.73, "oxygen_bond_angstrom": 2.361, "share_of_its_oxygens_on_Si": 0.45, "share_of_its_oxygens_on_Hf": 0.6}, "Sm": {"effective_coordination_number": 4.92, "oxygen_bond_angstrom": 2.314, "share_of_its_oxygens_on_Si": 0.4, "share_of_its_oxygens_on_Hf": 0.6}}, "Si_O_Si_bridges": 43, "oxygens_on_one_Si": 10, "O_O_bonds": 0}, "structure_from_the_learned_potentials": {"cell_angstrom": [10.5, 10.5, 30.0], "elements": "Si O O Si Si O O O O Si O O O Si O Si O Si O O O O Si O Si Si Si Si O O Si O O O Si Si Si Si O O O O Si O O O Si O O O O O O O O Si O O O O O O O O O Si O Si O Si O Si O O O Hf O O Hf O Hf Hf Hf O O Hf Hf O Hf O O O Hf O Hf O O O O O Hf Hf O O Hf O Hf O O O O O O Hf Hf O O Hf O O O O O Hf O Hf O O O Hf O Hf O O O Hf Hf O O Hf O O O O Pb O Pb O Sm O Pb O Pb O Sm Pb O Pb O O O", "tags": "01111010111010101101110001110011001101001000010100111111110111100010000121221121212121122221121111212221221111211112212212112222221221121211212111111111111111111", "positions_angstrom": [[6.169, 8.598, 8.636], [0.808, 0.039, 11.574], [9.814, 3.16, 9.866], [9.943, 9.94, 10.994], [8.483, 4.916, 13.41], [3.147, 6.063, 6.877], [2.745, 5.265, 11.098], [7.966, 6.501, 6.134], [5.527, 8.191, 10.07], [8.286, 7.76, 12.284], [9.659, 4.045, 14.215], [3.481, 0.656, 8.297], [3.586, 5.194, 13.649], [1.668, 5.991, 7.567], [6.731, 8.128, 12.565], [1.436, 3.488, 6.268], [3.191, 7.983, 14.596], [1.665, 0.798, 12.686], [7.749, 8.847, 8.828], [1.636, 3.678, 14.878], [4.945, 1.312, 10.324], [1.592, 7.486, 11.687], [9.06, 3.06, 6.614], [9.16, 4.525, 7.258], [2.323, 1.757, 8.484], [10.047, 4.18, 11.083], [4.014, 5.093, 12.089], [1.601, 6.308, 10.599], [2.502, 4.258, 5.255], [5.231, 5.897, 5.477], [8.873, 7.895, 9.475], [8.634, 4.382, 11.871], [0.892, 1.212, 9.006], [1.892, 6.64, 9.047], [5.402, 7.838, 11.647], [0.551, 3.306, 13.759], [6.396, 6.218, 6.621], [3.71, 9.259, 13.746], [6.425, 4.864, 7.558], [9.197, 1.808, 7.647], [8.831, 6.588, 13.315], [5.918, 7.503, 7.477], [6.14, 3.351, 6.981], [2.119, 2.193, 6.932], [5.834, 2.175, 8.051], [2.913, 2.802, 9.602], [3.899, 4.96, 5.904], [4.269, 8.81, 12.285], [10.445, 3.09, 5.673], [4.702, 3.563, 6.232], [4.815, 10.053, 14.631], [2.868, 1.678, 12.021], [0.152, 5.561, 10.55], [0.675, 3.7, 12.181], [7.15, 4.707, 14.243], [3.822, 2.372, 10.89], [4.568, 3.601, 11.653], [9.177, 0.659, 10.193], [7.493, 2.953, 6.099], [7.338, 8.988, 19.112], [8.3, 7.154, 10.792], [10.161, 8.794, 9.863], [0.656, 1.658, 13.656], [9.209, 6.753, 8.465], [0.376, 6.528, 6.647], [5.028, 0.92, 8.715], [9.131, 9.177, 12.225], [9.854, 1.72, 9.13], [5.696, 10.062, 8.215], [9.309, 6.097, 7.017], [1.32, 4.409, 7.628], [5.003, 1.824, 17.244], [7.387, 10.224, 22.927], [7.338, 6.192, 18.894], [2.133, 2.488, 24.693], [5.637, 3.86, 23.218], [9.066, 6.373, 20.793], [0.224, 8.929, 19.032], [3.889, 6.443, 24.32], [2.049, 8.837, 21.045], [2.137, 3.858, 23.22], [5.598, 10.202, 19.6], [9.136, 9.11, 23.22], [9.17, 1.168, 20.666], [5.64, 5.298, 24.744], [7.406, 2.276, 20.653], [0.234, 7.542, 20.591], [7.385, 7.698, 22.736], [0.389, 6.445, 24.32], [0.384, 7.697, 22.736], [9.137, 7.74, 24.693], [5.688, 8.864, 21.143], [2.172, 9.873, 19.282], [5.639, 0.048, 24.743], [1.844, 5.166, 18.757], [5.638, 3.688, 21.002], [0.098, 6.362, 18.73], [9.094, 3.68, 21.072], [2.134, 7.738, 24.695], [5.741, 1.141, 21.024], [2.136, 9.109, 23.222], [7.389, 6.445, 24.32], [3.882, 7.697, 22.737], [2.267, 9.422, 17.293], [0.387, 1.196, 24.318], [0.387, 10.223, 22.93], [0.339, 2.46, 20.599], [5.659, 6.351, 20.703], [3.624, 0.584, 19.968], [8.808, 4.554, 17.168], [0.383, 2.446, 22.734], [1.904, 6.329, 20.595], [0.228, 3.778, 19.094], [9.049, 5.005, 19.223], [7.345, 7.545, 20.577], [9.137, 0.048, 24.744], [3.88, 2.446, 22.734], [5.724, 4.899, 19.103], [0.389, 4.974, 22.931], [2.138, 0.047, 24.744], [2.226, 3.307, 20.98], [5.634, 2.49, 24.689], [4.007, 8.574, 19.201], [3.809, 7.198, 20.649], [2.14, 5.297, 24.745], [3.887, 1.196, 24.318], [9.134, 2.49, 24.689], [3.887, 4.973, 22.93], [5.635, 7.739, 24.692], [9.137, 3.86, 23.218], [7.451, 3.583, 19.094], [7.388, 1.196, 24.316], [3.886, 10.222, 22.93], [1.043, 1.01, 19.455], [2.422, 3.66, 17.599], [5.636, 9.11, 23.219], [4.055, 2.401, 20.61], [7.382, 2.449, 22.733], [5.425, 5.063, 17.054], [9.025, 10.249, 19.231], [9.138, 5.298, 24.744], [9.11, 8.911, 21.072], [7.388, 4.975, 22.928], [7.25, 0.988, 19.008], [7.336, 5.975, 16.183], [4.881, 0.261, 17.67], [1.597, 6.664, 13.702], [3.801, 5.479, 19.336], [8.226, 2.417, 17.318], [5.09, 6.256, 11.752], [5.402, 1.663, 14.238], [2.402, 10.229, 13.625], [0.633, 7.879, 16.892], [3.947, 2.246, 16.025], [3.458, 4.68, 15.936], [4.291, 8.565, 16.733], [2.282, 6.277, 17.066], [1.575, 1.885, 16.599], [4.854, 2.746, 18.615], [9.473, 0.7, 17.547], [6.379, 1.991, 16.351]]}, "structure_after_r2SCAN": {"cell_angstrom": [10.5, 10.5, 30.0], "elements": "Si O O Si Si O O O O Si O O O Si O Si O Si O O O O Si O Si Si Si Si O O Si O O O Si Si Si Si O O O O Si O O O Si O O O O O O O O Si O O O O O O O O O Si O Si O Si O Si O O O Hf O O Hf O Hf Hf Hf O O Hf Hf O Hf O O O Hf O Hf O O O O O Hf Hf O O Hf O Hf O O O O O O Hf Hf O O Hf O O O O O Hf O Hf O O O Hf O Hf O O O Hf Hf O O Hf O O O O Pb O Pb O Sm O Pb O Pb O Sm Pb O Pb O O O", "tags": "01111010111010101101110001110011001101001000010100111111110111100010000121221121212121122221121111212221221111211112212212112222221221121211212111111111111111111", "positions_angstrom": [[6.169, 8.598, 8.636], [0.705, 0.146, 11.599], [9.791, 3.141, 9.9], [9.901, 9.959, 10.988], [8.512, 4.929, 13.473], [3.147, 6.063, 6.877], [2.736, 5.201, 10.984], [7.966, 6.501, 6.134], [5.554, 8.176, 10.059], [8.311, 7.726, 12.275], [9.573, 3.873, 14.278], [3.481, 0.656, 8.297], [3.526, 5.267, 13.513], [1.668, 5.991, 7.567], [6.744, 8.02, 12.571], [1.436, 3.488, 6.268], [3.41, 7.974, 14.572], [1.667, 0.765, 12.715], [7.749, 8.847, 8.828], [1.6, 3.887, 14.882], [4.949, 1.292, 10.324], [1.606, 7.441, 11.67], [9.06, 3.06, 6.614], [9.16, 4.525, 7.258], [2.323, 1.757, 8.484], [10.018, 4.169, 11.117], [3.989, 5.085, 11.987], [1.586, 6.271, 10.585], [2.502, 4.258, 5.255], [5.231, 5.897, 5.477], [8.879, 7.9, 9.471], [8.617, 4.373, 11.936], [0.892, 1.212, 9.006], [1.892, 6.64, 9.047], [5.42, 7.792, 11.623], [0.574, 3.313, 13.809], [6.396, 6.218, 6.621], [3.756, 9.281, 13.678], [6.425, 4.864, 7.558], [9.197, 1.808, 7.647], [8.942, 6.582, 13.292], [5.918, 7.503, 7.477], [6.14, 3.351, 6.981], [2.119, 2.193, 6.932], [5.834, 2.175, 8.051], [2.909, 2.778, 9.618], [3.899, 4.96, 5.904], [4.305, 8.792, 12.225], [10.445, 3.09, 5.673], [4.702, 3.563, 6.232], [4.776, 10.266, 14.458], [2.89, 1.609, 12.037], [0.133, 5.531, 10.548], [0.633, 3.703, 12.229], [7.212, 4.901, 14.371], [3.814, 2.327, 10.901], [4.552, 3.57, 11.648], [9.133, 0.648, 10.15], [7.493, 2.953, 6.099], [7.631, 9.558, 18.846], [8.323, 7.138, 10.78], [10.161, 8.802, 9.877], [0.785, 1.675, 13.754], [9.209, 6.753, 8.465], [0.376, 6.528, 6.647], [5.028, 0.92, 8.715], [9.089, 9.184, 12.213], [9.854, 1.72, 9.13], [5.696, 10.062, 8.215], [9.309, 6.097, 7.017], [1.32, 4.409, 7.628], [5.305, 2.251, 17.018], [7.64, 10.821, 22.672], [7.597, 6.796, 18.667], [2.386, 3.085, 24.438], [5.89, 4.456, 22.962], [9.311, 6.955, 20.582], [0.477, 9.469, 18.777], [4.142, 7.04, 24.065], [2.289, 9.399, 20.814], [2.39, 4.455, 22.965], [5.889, 10.787, 19.37], [9.389, 9.707, 22.965], [9.408, 1.744, 20.442], [5.892, 5.895, 24.489], [7.654, 2.858, 20.37], [0.488, 8.11, 20.365], [7.638, 8.295, 22.481], [0.642, 7.042, 24.065], [0.637, 8.294, 22.481], [9.39, 8.336, 24.438], [5.981, 9.456, 20.896], [2.454, 10.374, 19.06], [5.892, 0.645, 24.488], [2.107, 5.597, 18.676], [5.914, 4.25, 20.735], [0.401, 6.879, 18.592], [9.333, 4.263, 20.821], [2.387, 8.335, 24.44], [5.971, 1.734, 20.78], [2.389, 9.706, 22.966], [7.642, 7.041, 24.064], [4.134, 8.294, 22.482], [2.541, 9.818, 17.087], [0.64, 1.792, 24.063], [0.64, 10.819, 22.675], [0.561, 3.005, 20.356], [5.942, 6.922, 20.493], [3.868, 1.165, 19.677], [9.098, 5.374, 16.907], [0.636, 3.043, 22.479], [2.164, 6.874, 20.435], [0.397, 4.255, 18.796], [9.303, 5.604, 19.001], [7.613, 8.148, 20.332], [9.39, 0.645, 24.488], [4.133, 3.043, 22.479], [6.025, 5.468, 18.916], [0.642, 5.571, 22.676], [2.39, 0.644, 24.489], [2.45, 3.91, 20.68], [5.887, 3.086, 24.434], [4.254, 9.078, 19.025], [4.072, 7.698, 20.454], [2.393, 5.893, 24.49], [4.14, 1.792, 24.063], [9.387, 3.086, 24.434], [4.14, 5.57, 22.675], [5.888, 8.336, 24.437], [9.39, 4.457, 22.963], [7.746, 4.156, 18.774], [7.641, 1.793, 24.061], [4.139, 10.819, 22.675], [1.276, 1.498, 19.291], [2.726, 4.047, 17.575], [5.889, 9.707, 22.964], [4.303, 2.976, 20.323], [7.635, 3.046, 22.478], [5.705, 5.649, 16.91], [9.305, 10.859, 18.977], [9.391, 5.895, 24.488], [9.374, 9.507, 20.817], [7.641, 5.572, 22.673], [7.518, 1.534, 18.786], [7.526, 6.661, 16.008], [5.149, 0.691, 17.445], [1.638, 6.743, 13.727], [4.077, 5.93, 19.211], [8.574, 3.148, 16.789], [5.1, 6.21, 11.65], [5.535, 1.871, 14.065], [2.316, 10.045, 13.522], [0.905, 8.284, 16.705], [4.218, 2.661, 15.83], [3.752, 5.075, 15.845], [4.56, 8.928, 16.622], [2.53, 6.674, 16.998], [1.802, 2.218, 16.67], [5.205, 3.211, 18.355], [9.796, 1.384, 17.324], [6.651, 2.341, 16.088]]}, "notes_on_the_results": {"known_limit": "Where our DFT code holds a lanthanide's 4f shell in the core, it uses pslibrary's PAW files with an added f projector. That projector was set by agreement with VASP, so a repeat in VASP isn't wholly independent. "}, "run_times": ["melt and quench of 2 cells with the learned potential PET-MAD, 64 runs (161 atoms): 2,015 to 6,331 s each on 4 vCPUs (AMD EPYC, Intel Xeon).", "r²SCAN relaxation in our DFT code, 127 runs (161 atoms): 126 to 974 s each on 16 vCPUs (AMD EPYC, Intel Xeon).", "HSE06 single point in our DFT code, 4 runs (161 atoms): 677 to 1,255 s each on 16 vCPUs (AMD EPYC, Intel Xeon)."]}